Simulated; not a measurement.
{"material": "amorphous Ni₆₇Si₃₃", "nominal_atomic_percent": {"Ni": 67, "Si": 33}, "how_its_cells_were_made": "The learned potential PET-MAD-S 1.6 cooled 6 melts of about 100 atoms (starting temperature 1600 to 1800 K) at 18 to 19 K/ps, with its pressure corrected to DFT's, to 45% of their starting temperature, and then to 300 K in a few ps. VASP, in r²SCAN at one k-point, without spin, then relaxed each glass's atoms and volume at 0 K. So fast a quench leaves more disorder than a real glass has, and the composition may really crystallise or unmix.", "cell": "Number 2 of 6. One cell's values scatter about the glass's.", "atoms_in_the_cell": {"Ni": 67, "Si": 33}, "structure": {"method": "A learned potential's quench, relaxed in r²SCAN by VASP.", "cubic_cell_side_angstrom": 10.332, "positions_angstrom": {"Ni": [[4.89, 6.38, 8.12], [1.4, 1.95, 0.32], [1.16, 7.49, 6.54], [0.15, 4.03, 6.23], [0.75, 8.96, 4.38], [7.14, 1.03, 1.49], [5.6, 6.83, 0.53], [4.84, 10.29, 5.99], [0.44, 4.09, 0.15], [1.3, 0.85, 4.11], [7.19, 5.98, 7.13], [2.87, 5.19, 3.65], [7.46, 1.31, 9.17], [3.62, 8.32, 6.97], [8.14, 3.21, 0.49], [3.29, 6.03, 5.98], [3.53, 7.18, 2.34], [5.29, 1.59, 7.97], [0.81, 10.16, 1.78], [9.92, 0.68, 8.1], [2.22, 3.16, 4.93], [2.1, 8.55, 9.07], [2.99, 9.49, 2.94], [4.55, 8.01, 4.54], [1.19, 2.72, 8.25], [7.16, 8.66, 2.91], [4.62, 5.01, 1.88], [4.57, 8.56, 9.51], [3.66, 1.24, 4.25], [3.18, 0.09, 0.24], [6.0, 1.87, 3.95], [4.6, 3.96, 7.53], [6.05, 9.63, 8.01], [1.04, 6.46, 2.43], [7.07, 9.97, 5.06], [9.06, 0.41, 3.15], [4.74, 1.2, 1.87], [0.91, 6.45, 10.21], [1.51, 3.36, 2.48], [9.51, 0.22, 5.65], [8.24, 9.3, 9.16], [1.53, 9.98, 7.03], [5.66, 2.74, 10.09], [7.92, 7.39, 0.74], [8.15, 8.36, 6.75], [6.09, 4.63, 3.82], [9.71, 8.23, 2.49], [0.74, 5.46, 8.03], [9.01, 6.93, 8.75], [10.04, 2.59, 4.28], [9.62, 4.64, 2.31], [7.97, 3.03, 3.02], [3.32, 6.66, 10.28], [6.72, 3.57, 5.96], [7.17, 5.18, 1.64], [10.17, 8.54, 0.06], [3.48, 3.09, 0.91], [9.42, 0.86, 0.31], [7.02, 6.91, 4.81], [6.95, 5.3, 9.49], [8.57, 4.8, 4.77], [2.64, 4.43, 9.28], [10.15, 6.74, 4.56], [8.73, 2.46, 6.97], [8.92, 4.53, 8.32], [3.02, 1.72, 6.89], [5.07, 9.03, 1.55]], "Si": [[2.24, 7.29, 4.31], [8.83, 8.65, 4.53], [6.74, 7.59, 8.97], [1.01, 0.03, 9.71], [5.41, 5.45, 5.82], [5.6, 0.27, 10.19], [5.83, 7.95, 6.48], [2.62, 6.57, 8.14], [4.88, 2.35, 5.83], [9.89, 2.3, 1.95], [3.63, 10.2, 8.2], [8.35, 9.51, 1.18], [8.0, 1.84, 4.92], [1.96, 8.3, 1.09], [3.35, 2.2, 9.17], [2.34, 5.09, 1.24], [0.67, 4.69, 4.13], [6.06, 3.15, 1.9], [2.79, 9.64, 5.22], [4.01, 3.27, 3.32], [0.78, 1.74, 6.21], [8.4, 6.46, 3.01], [9.06, 5.49, 0.2], [4.78, 4.85, 9.93], [5.32, 10.04, 3.55], [2.36, 4.19, 6.93], [2.5, 1.3, 2.21], [9.39, 6.15, 6.59], [7.79, 0.35, 7.16], [6.94, 3.39, 8.22], [10.22, 8.7, 8.04], [5.76, 6.82, 2.8], [9.53, 2.59, 9.21]]}}, "density": {"method": "The volume that VASP's r²SCAN gave after the learned potential's quench.", "known_error": "Against 31 measured amorphous metals it was 3% high on average, and its root-mean-square error in a change was 9%.", "g_per_cm3": 7.32}, "resistivity": {"method": "Calculated by the Kubo–Greenwood formula, in r²SCAN without spin, by our plane-wave PAW DFT code, at 500 eV on a shifted 3×3×3 mesh. The formula's delta function is broadened to a half-width of 0.1 eV at 1/e of its height. The conductivity is averaged over the axes. The structure is VASP's relaxed one, with no thermal motion, so the temperature enters only by the Fermi function. Spin–orbit coupling, localisation beyond the cell, and a real sample's impurities, voids and surfaces are left out.", "known_error": "It narrowly missed our bar on 93 measured amorphous metals with under 40% of Mn, Fe and Co. It was about 10% low on average, and the root-mean-square error of the logarithm was 26% (32% among films), against 53% for one constant. By a split made afterwards, the 71 that are based on transition metals give 21% against 28%, with 83% of clearly different pairs in the right order, where our bar is 85%. All ten that measure over 300 µΩ cm came out at 0.4 to 0.7 of that. Only one of the 93 held nitrogen, and none was a boride or phosphide of an early transition metal.", "at_300_k_microohm_cm": 137.0, "at_other_broadenings_microohm_cm": {"0.05 eV": 134.0, "0.2 eV": 139.0, "0.4 eV": 149.0}, "notes_on_the_results": {"cautions": ["Among the checked alloys that were calculated at 100 to 200 µΩ cm, one constant did as well as this method (22%), so a small difference from another such alloy may not be real."]}}, "density_of_states": {"method": "Our sums over the same levels, in r²SCAN without spin, by our plane-wave PAW DFT code, each broadened by exp(−x²/s²) with s = 0.15 eV, and counting both spins.", "known_error": "It wasn't checked against measurements. A measured Sommerfeld coefficient is larger than the bare one, by the electrons' coupling to vibrations and spins.", "at_the_fermi_level_per_ev_and_atom": 0.47}, "run_times": ["r²SCAN ground state and Kubo–Greenwood sums in our DFT code (100 atoms): 171 s on 16 vCPUs (AMD EPYC)."]}